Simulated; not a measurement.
{"formula": "Y2CoMnO6", "space_group": "P2_1/c", "property": "magnetic ground state among collinear orders", "method": {"name": "r²SCAN+U (U = 2.3 eV on Co and 1.7 eV on Mn)", "program": "dft", "known_error": "On oxides and halides with a U in our tests, it told rightly whether a magnet has a net moment or is an antiferromagnet in 158 of 184, missed measured ordered moments by 0.3 μB on average, and gave an order to 10 of 11 that really have none."}, "notes": ["The moments are spins alone, and a site's is that within a sphere whose radius is about 0.4 of its atom's shortest bond.", "In our tests on oxides, the gap in r²SCAN with a U missed measured ones by 0.5 eV on average, and was about as often too wide as too narrow."], "caution": "Some of these results are doubtful; see the notes after them.", "structure": {"cell": {"a": 5.243, "b": 5.577, "c": 9.138, "beta": 124.7}, "sites": [["Y", "4e", 0.2293, 0.0717, 0.749], ["Co", "2a", 0, 0, 0], ["Mn", "2d", 0.5, 0, 0.5], ["O", "4e", 0.1517, 0.1861, 0.4482], ["O", "4e", 0.2614, 0.7096, 0.4416], ["O", "4e", 0.368, 0.0378, 0.2592]], "relaxed_in": "r²SCAN+U (U = 2.3 eV on Co and 1.7 eV on Mn)", "starting_structure": "a calculated one from the Materials Project"}, "values": {"magnetic_order": "ferromagnetic", "kind_of_order_is_decided_in_this_method": true, "net_moment_μB_per_formula_unit": 6.0, "magnetisation_T": 0.64, "site_moments_μB": {"Co": 2.54, "Mn": 2.73}, "list_of_orders": [{"order": "parallel spins", "energy_meV_per_magnetic_atom": 0}, {"order": "spins opposed in half of the Co–Mn pairs at 3.76 Å, none at 3.83 Å and none of the Co–Co pairs at 5.24 Å", "energy_meV_per_magnetic_atom": 5.1}, {"order": "spins opposed in all of the Co–Mn pairs at 3.76 Å, none at 3.83 Å and none of the Co–Co pairs at 5.24 Å", "energy_meV_per_magnetic_atom": 10.7}, {"order": "Co opposed to Mn (spins opposed in all of the Co–Mn pairs at 3.76 Å, all at 3.83 Å and none of the Co–Co pairs at 5.24 Å)", "energy_meV_per_magnetic_atom": 50}]}, "measured": ["The measured magnetic order is ferromagnetic, with a small antiferromagnetic canting, at 2 K, by neutron diffraction, on a powder (Blasco et al., Physical Review B, 2016).", "A real order can be non-collinear, or repeat over a longer distance than any of the few arrangements that are calculated."], "ground_state": {"method": "r²SCAN+U", "program": "dft", "energy_above_hull_meV_per_atom": 0}, "notes_on_the_results": {"notes": ["By their coarse meshes of k-points, the list's energies can be several meV off.", "The pairs that O bridges at over 140° are Co–O–Mn at 3.76 Å (144°) and 3.83 Å (145 to 146°).", "This is the lowest state found from 20 collinear starts. The list's distances and energies, per Co or Mn atom, are from rougher runs with fewer k-points, on the structure relaxed from parallel spins. With the two compared states relaxed and with the full k-points, the best other state of short period lies 9.4 meV per Co or Mn atom higher. An order that turns over less often, as with two layers up and two down, lies closer to parallel spins, at +4.2 meV per Co or Mn atom with the full k-points, but isn't counted as the best other state. The list leaves out further states, from +17.5 up.", "The electrons with a U may settle in several states, and this is the lowest that a search found in this cell."]}}